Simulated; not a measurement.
{"material": "amorphous SiO₂/largely crystalline HfO₂ with an oxide layer of 75% Ti and 25% Mo", "family": "dipole layers between amorphous silica and largely crystalline hafnia", "design": {"dopant": "Ti", "codopant": "Mo", "share": 25}, "added_cations_1e14_per_cm2": {"Mo": 1.81, "Ti": 5.44}, "method": "Learned potentials made this structure. NEP89 quenched the two films, and PET-MAD relaxed them, and then, with every mass set to 25 u, melted the middle of the stack at 5000 K, held it at 3200 K for 4.5 ps, cooled it to 1400 K in 9 ps and then to 100 K, and relaxed it. r²SCAN at 500 eV (PAW, Γ point, dipole correction) then relaxed it for up to 12 steps, towards 0.12 eV/Å. Atoms tagged 0 stayed where the potentials put them, and those tagged 2 moved as one body. The undoped stacks' and crystalline oxides' values were calculated beforehand in the DFT code, with the same PAW files. A threshold shift is the vacuum step of a blank, which is the same stack with a layer of HfO₂, less this stack's.", "check_against_measurements": "This method missed its check: for six elements, differences between mean shifts were 0.32 V off, where 0.25 was allowed and predicting no change gives 0.44. That supports a large change's direction, and not its size. The other quantities are unchecked. No measured shift was compared for Mo. Measured with Ti alone, in other stacks: about +0.25 V for 1 nm of its oxide (Maeng et al., Applied Physics Letters 96, 082905, 2010).", "limits": "There is no silicon channel, gate metal or fixed charge, and the layer was put at the interface by hand. The potentials have no explicit long-range electrostatics. PET-MAD's energies favour large dipoles more than r²SCAN's do, so it probably exaggerates differences between layers. The slab's free faces can set its gap. The melt's height is fixed by an assumed volume for each oxide, which the added thickness mostly repeats.", "note": "This is one small glass. Its step scatters from glass to glass by 0.6 to 1.2 V, depending on the layer, so only the mean of many is a prediction. A state's shares are as the DFT code divides it among the atoms, and another division would give other shares.", "zero_of_the_shifts": "The blank only adds HfO₂ to HfO₂, which should shift nothing, yet its vacuum step lies 0.26 ± 0.05 V from that of the stack with no layer, for an unknown cause. So the zero of these shifts is unsure by about that much, and those from the blank were mostly more negative than the measured ones. This layer's mean shift is negative from the blank and positive from the stack with no layer, so the calculation doesn't show which way it moves a threshold.", "threshold_shift_of_all_cells_V": {"mean": -0.128, "standard_error": 0.061, "cells": 125, "mean_from_the_stack_with_no_layer": 0.131}, "r2SCAN": {"vacuum_step_hafnia_less_silica_eV": -1.984, "slab_gap_eV": 1.513, "highest_filled_state_shares": {"O": 0.93, "Si": 0.0, "Hf": 0.07, "Ti": 0.0, "Mo": 0.0}, "lowest_empty_state_shares": {"O": 0.38, "Si": 0.0, "Hf": 0.03, "Ti": 0.04, "Mo": 0.56}, "threshold_shift_V": 0.366, "largest_force_left_eV_per_angstrom": 0.069, "dopants": {"Mo": {"effective_coordination_number": 4.24, "oxygen_bond_angstrom": 1.791, "share_of_its_oxygens_on_Si": 0.0, "share_of_its_oxygens_on_Hf": 0.38}, "Ti": {"effective_coordination_number": 4.6, "oxygen_bond_angstrom": 1.886, "share_of_its_oxygens_on_Si": 0.43, "share_of_its_oxygens_on_Hf": 0.43}}, "Si_O_Si_bridges": 41, "oxygens_on_one_Si": 14, "O_O_bonds": 0}, "structure_from_the_learned_potentials": {"cell_angstrom": [10.5, 10.5, 29.0], "elements": "O O O O Si O Si O O O O O Si O O Si Si Si O Si Si O O O Si O Si O O Si O O O Si O O O O O Si Si O O Si O O O O O Si Si O O O O O O Si Si O Si O O O Si Si O O Si O O Si O O Hf Hf O O O O O O O O O Hf Hf O Hf O Hf Hf Hf Hf O O Hf O Hf O O O O O O O O Hf Hf O Hf Hf Hf O O O Hf O O O O O O Hf O Hf O O O O O O Hf Hf O O O Hf O O O O Hf Hf O O Ti O Ti O O Mo O O Ti O O O O Ti O Mo O O O O Ti O Ti O", "tags": "10110000110111101011100100001110110111110001000101110100000011100101001011211212112221121211122221221211121222221122222121121111121221211112221211111111111111111111111111", "positions_angstrom": [[3.723, 7.639, 10.281], [8.443, 6.073, 7.62], [5.838, 3.421, 11.189], [4.368, 9.978, 11.112], [9.724, 2.888, 8.102], [2.887, 0.908, 7.806], [4.263, 3.494, 6.774], [10.034, 6.24, 5.611], [0.655, 9.253, 9.992], [1.057, 10.248, 12.417], [4.219, 4.968, 6.107], [9.55, 6.524, 10.123], [3.64, 1.769, 8.989], [5.361, 5.646, 9.76], [1.218, 6.844, 11.57], [7.697, 0.242, 5.632], [2.19, 10.093, 13.59], [8.454, 5.959, 5.987], [9.244, 0.204, 11.22], [2.276, 5.638, 11.582], [6.365, 4.887, 10.752], [3.634, 6.554, 7.969], [2.22, 6.694, 5.805], [0.234, 2.249, 11.602], [1.938, 1.7, 6.72], [7.77, 4.581, 5.397], [6.352, 8.117, 5.891], [4.83, 7.526, 5.747], [7.708, 4.766, 9.871], [5.636, 0.134, 10.365], [8.207, 2.576, 11.942], [3.028, 2.708, 6.018], [8.91, 8.802, 8.736], [8.911, 5.485, 9.067], [8.655, 2.882, 6.914], [9.196, 2.029, 9.394], [6.57, 5.649, 12.172], [3.53, 3.451, 13.43], [2.867, 1.961, 10.385], [9.319, 1.817, 11.013], [7.491, 9.409, 8.275], [9.236, 10.458, 5.188], [0.541, 7.594, 7.705], [10.419, 9.629, 11.421], [6.641, 9.567, 5.159], [3.904, 3.24, 8.366], [10.012, 4.357, 8.736], [6.678, 9.66, 9.636], [6.643, 8.289, 7.474], [3.901, 6.26, 9.495], [6.603, 2.344, 12.155], [9.715, 8.311, 12.039], [7.672, 0.173, 7.266], [7.794, 7.061, 13.984], [0.144, 10.117, 7.473], [0.609, 8.67, 5.304], [5.844, 3.1, 6.603], [0.024, 8.908, 8.553], [0.727, 7.261, 6.105], [7.322, 1.73, 5.079], [10.105, 6.793, 11.625], [1.592, 9.853, 15.053], [2.784, 5.251, 10.097], [1.306, 0.767, 5.548], [0.179, 10.134, 5.842], [6.377, 6.806, 13.296], [0.671, 2.4, 7.521], [5.989, 2.381, 13.649], [3.73, 6.478, 6.371], [7.495, 7.1, 5.345], [5.083, 1.101, 9.207], [7.357, 3.101, 5.986], [7.408, 5.008, 19.901], [10.336, 2.352, 20.083], [7.465, 7.074, 23.492], [1.698, 3.376, 19.913], [2.336, 5.618, 15.115], [8.613, 1.825, 23.92], [0.541, 6.714, 17.632], [8.939, 3.576, 22.107], [8.934, 7.115, 18.938], [5.767, 0.222, 17.839], [3.362, 5.321, 23.918], [0.965, 3.572, 21.915], [0.926, 8.824, 23.873], [0.512, 0.145, 16.433], [9.122, 7.522, 16.989], [8.614, 8.823, 23.921], [5.716, 3.533, 19.71], [6.213, 3.577, 21.908], [3.797, 6.762, 19.241], [2.089, 2.443, 12.08], [0.581, 6.975, 19.7], [7.465, 3.574, 23.494], [3.368, 8.828, 23.917], [6.172, 8.826, 23.862], [4.804, 8.827, 22.387], [5.774, 4.026, 17.722], [10.056, 8.825, 22.398], [3.368, 1.825, 23.916], [5.372, 6.323, 14.538], [3.684, 3.574, 22.1], [4.897, 5.438, 20.32], [1.604, 4.349, 12.206], [10.206, 5.152, 20.281], [3.689, 7.075, 22.107], [3.094, 8.825, 13.268], [4.804, 1.826, 22.387], [7.468, 0.073, 23.494], [0.924, 1.826, 23.875], [10.056, 1.826, 22.399], [2.218, 3.573, 23.497], [6.072, 10.4, 19.854], [3.567, 6.141, 12.502], [8.937, 7.078, 22.102], [6.168, 5.325, 23.864], [2.218, 7.074, 23.498], [6.215, 7.073, 21.906], [0.967, 7.077, 21.914], [7.98, 3.928, 14.733], [3.688, 0.077, 22.1], [2.367, 8.242, 19.417], [10.179, 6.8, 15.341], [2.222, 0.074, 23.499], [4.861, 8.834, 20.236], [7.117, 7.105, 19.877], [10.247, 4.357, 15.467], [5.052, 1.695, 20.346], [3.652, 3.406, 18.986], [0.92, 5.329, 23.866], [7.702, 1.467, 16.074], [8.61, 5.327, 23.917], [4.802, 5.324, 22.389], [1.687, 10.157, 19.945], [6.172, 1.827, 23.861], [7.502, 9.085, 19.891], [7.381, 2.286, 19.579], [8.826, 3.599, 19.631], [0.062, 8.903, 20.3], [8.941, 0.074, 22.108], [0.966, 0.074, 21.918], [6.216, 0.074, 21.908], [5.845, 5.705, 16.664], [10.052, 5.328, 22.393], [7.805, 6.081, 16.396], [9.626, 5.704, 12.724], [8.998, 5.76, 14.428], [2.909, 1.091, 13.543], [4.157, 8.374, 11.876], [9.616, 9.42, 16.807], [6.405, 0.879, 11.546], [6.513, 0.07, 16.238], [1.347, 0.264, 18.142], [5.889, 7.01, 18.306], [3.58, 3.781, 17.238], [3.529, 2.182, 16.257], [10.241, 1.773, 15.506], [5.806, 8.105, 12.561], [4.695, 4.176, 15.494], [3.768, 5.188, 14.137], [2.214, 5.621, 19.791], [8.95, 2.988, 15.876], [3.807, 5.854, 17.421], [7.141, 8.961, 16.134], [1.647, 4.059, 17.486], [2.308, 1.582, 20.254], [4.358, 2.25, 14.606], [8.946, 3.493, 17.57], [1.022, 5.422, 16.346], [5.232, 0.338, 15.084]]}, "structure_after_r2SCAN": {"cell_angstrom": [10.5, 10.5, 29.0], "elements": "O O O O Si O Si O O O O O Si O O Si Si Si O Si Si O O O Si O Si O O Si O O O Si O O O O O Si Si O O Si O O O O O Si Si O O O O O O Si Si O Si O O O Si Si O O Si O O Si O O Hf Hf O O O O O O O O O Hf Hf O Hf O Hf Hf Hf Hf O O Hf O Hf O O O O O O O O Hf Hf O Hf Hf Hf O O O Hf O O O O O O Hf O Hf O O O O O O Hf Hf O O O Hf O O O O Hf Hf O O Ti O Ti O O Mo O O Ti O O O O Ti O Mo O O O O Ti O Ti O", "tags": "10110000110111101011100100001110110111110001000101110100000011100101001011211212112221121211122221221211121222221122222121121111121221211112221211111111111111111111111111", "positions_angstrom": [[3.859, 7.65, 10.302], [8.443, 6.073, 7.62], [5.893, 3.431, 11.197], [4.436, 10.013, 11.167], [9.724, 2.888, 8.102], [2.887, 0.908, 7.806], [4.263, 3.494, 6.774], [10.034, 6.24, 5.611], [0.66, 9.239, 9.994], [1.046, 10.177, 12.43], [4.219, 4.968, 6.107], [9.617, 6.542, 10.078], [3.657, 1.763, 8.973], [5.382, 5.6, 9.71], [1.258, 6.863, 11.602], [7.697, 0.242, 5.632], [2.198, 10.073, 13.575], [8.454, 5.959, 5.987], [9.263, 0.2, 11.233], [2.322, 5.661, 11.62], [6.393, 4.894, 10.726], [3.634, 6.554, 7.969], [2.22, 6.694, 5.805], [0.289, 2.236, 11.551], [1.938, 1.7, 6.72], [7.77, 4.581, 5.397], [6.352, 8.117, 5.891], [4.83, 7.526, 5.747], [7.749, 4.785, 9.881], [5.67, 0.142, 10.345], [8.28, 2.589, 11.949], [3.028, 2.708, 6.018], [8.911, 8.808, 8.742], [8.934, 5.498, 9.054], [8.655, 2.882, 6.914], [9.198, 2.019, 9.387], [6.583, 5.687, 12.128], [3.686, 3.421, 13.311], [2.912, 1.939, 10.386], [9.357, 1.807, 10.996], [7.491, 9.409, 8.275], [9.236, 10.458, 5.188], [0.541, 7.594, 7.705], [10.413, 9.598, 11.418], [6.641, 9.567, 5.159], [3.904, 3.24, 8.366], [10.012, 4.357, 8.736], [6.673, 9.622, 9.637], [6.643, 8.289, 7.474], [3.94, 6.273, 9.492], [6.678, 2.342, 12.125], [9.701, 8.274, 12.023], [7.672, 0.173, 7.266], [7.936, 6.914, 13.98], [0.144, 10.117, 7.473], [0.609, 8.67, 5.304], [5.844, 3.1, 6.603], [0.024, 8.908, 8.553], [0.727, 7.261, 6.105], [7.322, 1.73, 5.079], [10.144, 6.777, 11.586], [1.596, 9.777, 15.034], [2.816, 5.294, 10.129], [1.306, 0.767, 5.548], [0.179, 10.134, 5.842], [6.492, 6.796, 13.308], [0.671, 2.4, 7.521], [6.073, 2.297, 13.621], [3.73, 6.478, 6.371], [7.495, 7.1, 5.345], [5.098, 1.086, 9.18], [7.357, 3.101, 5.986], [7.657, 4.78, 19.826], [10.514, 2.092, 20.064], [7.724, 6.862, 23.394], [1.898, 3.219, 19.796], [2.497, 5.376, 15.13], [8.872, 1.613, 23.822], [0.76, 6.507, 17.549], [9.198, 3.364, 22.009], [9.184, 6.872, 18.911], [5.843, -0.074, 17.742], [3.621, 5.109, 23.82], [1.224, 3.36, 21.816], [1.185, 8.612, 23.775], [0.34, -0.069, 16.311], [9.37, 7.234, 16.958], [8.873, 8.611, 23.822], [5.932, 3.344, 19.601], [6.472, 3.365, 21.81], [4.055, 6.667, 19.199], [2.125, 2.454, 12.057], [0.827, 6.769, 19.621], [7.724, 3.363, 23.396], [3.627, 8.616, 23.819], [6.431, 8.614, 23.764], [5.063, 8.615, 22.289], [5.976, 3.856, 17.62], [10.315, 8.613, 22.3], [3.626, 1.613, 23.818], [5.504, 6.245, 14.534], [3.943, 3.363, 22.001], [5.163, 5.271, 20.218], [1.671, 4.363, 12.255], [10.512, 4.88, 20.153], [3.948, 6.863, 22.009], [3.155, 8.841, 13.26], [5.063, 1.615, 22.289], [7.727, -0.139, 23.396], [1.182, 1.614, 23.777], [10.315, 1.614, 22.301], [2.477, 3.361, 23.399], [6.316, 10.202, 19.742], [3.617, 6.159, 12.534], [9.196, 6.866, 22.004], [6.426, 5.114, 23.766], [2.477, 6.863, 23.4], [6.474, 6.861, 21.808], [1.226, 6.866, 21.815], [8.041, 3.834, 14.653], [3.946, -0.135, 22.002], [2.565, 8.123, 19.277], [10.369, 6.561, 15.263], [2.481, -0.138, 23.401], [5.11, 8.596, 20.14], [7.354, 6.894, 19.809], [10.367, 4.118, 15.35], [5.282, 1.496, 20.243], [3.858, 3.276, 18.923], [1.179, 5.117, 23.768], [7.68, 1.374, 15.96], [8.869, 5.115, 23.819], [5.06, 5.112, 22.291], [1.777, 9.999, 19.77], [6.431, 1.616, 23.763], [7.733, 8.882, 19.791], [7.588, 2.051, 19.435], [9.042, 3.35, 19.556], [0.246, 8.676, 20.221], [9.199, -0.137, 22.01], [1.225, -0.138, 21.82], [6.474, -0.138, 21.81], [6.024, 5.558, 16.602], [10.311, 5.116, 22.295], [8.001, 5.914, 16.366], [9.687, 5.612, 12.62], [9.127, 5.573, 14.337], [2.864, 1.093, 13.526], [4.268, 8.393, 11.906], [9.446, 9.159, 16.618], [6.504, 0.903, 11.464], [6.429, -0.023, 16.064], [1.158, 0.043, 18.015], [6.141, 6.847, 18.227], [3.728, 3.705, 17.187], [3.569, 2.154, 16.19], [10.193, 1.571, 15.311], [5.902, 8.135, 12.666], [4.856, 4.057, 15.415], [3.927, 5.107, 14.078], [2.483, 5.498, 19.723], [8.96, 2.807, 15.775], [4.035, 5.732, 17.373], [6.929, 8.914, 15.666], [1.777, 3.905, 17.505], [2.482, 1.38, 20.007], [4.415, 2.212, 14.543], [9.105, 3.259, 17.476], [1.122, 5.178, 16.254], [5.081, 0.333, 15.013]]}, "run_times": ["melt and quench of 2 cells with the learned potential PET-MAD, 64 runs (170 atoms): 2,052 to 5,872 s each on 4 vCPUs (AMD EPYC, Intel Xeon).", "r²SCAN relaxation, 127 runs (170 atoms): 117 to 719 s each on 16 vCPUs (AMD EPYC, Intel Xeon).", "HSE06 single point, 4 runs (170 atoms): 478 to 1,026 s each on 16 vCPUs (AMD EPYC, Intel Xeon)."]}